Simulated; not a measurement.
{"formula": "Y2Zn2In", "space_group": "Cmmm", "property": "electric field gradients and quadrupole couplings", "method": {"name": "r²SCAN", "program": "dft", "known_error": "In our tests on 74 crystals, 83 quadrupole couplings of various elements lay typically 10% from the measured ones, and within 25% four times in five, though small ones can be far off."}, "notes": ["The gradients are for atoms at rest. Vzz is the tensor's principal value of largest size. A coupling is the size of eQVzz/h, for the isotope's tabulated quadrupole moment Q (Stone, IAEA, INDC(NDS)-0833, 2021).", "Spin–orbit coupling is left out, which can move the gradients at and beside In. In our tests it moved some heavy elements' by next to nothing, and Bi's in Bi₂Se₃ by over half."], "caution": "Some of these results are doubtful; see the notes after them.", "structure": {"cell": {"a": 4.366, "b": 14.084, "c": 3.667}, "sites": [["Y", "4i", 0, 0.1267, 0], ["Zn", "4j", 0, 0.2962, 0.5], ["In", "2c", 0.5, 0, 0.5]], "relaxed_in": "r²SCAN", "starting_structure": "a calculated one from the Alexandria database"}, "values": {"sites": {"Y": {"Vzz_1e21_V_per_m2": -1.9, "asymmetry": 0.01}, "Zn": {"Vzz_1e21_V_per_m2": -4.61, "asymmetry": 1.0, "isotope": "67Zn", "quadrupole_coupling_size_MHz": 13.6, "highest_NQR_line_MHz": 3.6}, "In": {"Vzz_1e21_V_per_m2": 7.91, "asymmetry": 0.08, "Vzz_axis": "along c", "isotope": "115In", "quadrupole_coupling_size_MHz": 148, "highest_NQR_line_MHz": 24.6}}}, "ground_state": {"method": "r²SCAN", "program": "dft", "energy_above_hull_meV_per_atom": 17, "magnetic_order": "none"}, "notes_on_the_results": {"notes": ["By Löwdin's projections, In's p orbital along the axis of Vzz holds 0.79 electrons, and the two across it 0.98 each on average. These counts move charge from anions to cations, so they compare only between sites with like neighbours, and to about 0.03 electron. In our tests an imbalance of under 0.2 electron followed the gradient poorly.", "At Y and Zn, a coarser mesh of k-points may change the gradient by up to a quarter, or by 0.04 × 10²¹ V/m² where it is small.", "Where the asymmetry is near 1, Vzz's sign and axis say little."]}, "run_times": {"this_property": ["r²SCAN single point with electric field gradients (5 atoms, 3,528 k-points): 15 s on 16 vCPUs (AMD EPYC).", "r²SCAN single point with electric field gradients (5 atoms, 1,650 k-points): 29 s on 4 vCPUs (AMD EPYC).", "r²SCAN single point (5 atoms, 792 k-points): 21 s on 4 vCPUs (AMD EPYC).", "Together these used 7.3 vCPU-minutes."]}}